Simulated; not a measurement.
{"step": "Ru(C2H5)* + O* → Ru(CH3CH)* + OH*", "face": "Ru(10-15)", "about": "Part of a network of reactions for the thermal atomic layer deposition of Ru on itself. The slab was cut from the crystal at rev-vdW-DF2's lattice (a = 2.711, c = 4.276 Å), and is 7.2 Å thick, with its lowest 50% of atoms held. It has narrow (0001) terraces, between steps of both close-packed sorts. In rev-vdW-DF2's tests of this slab with Cl, CO and an adatom, a finer k-mesh than the energies' moved an energy of adsorption by up to 0.01 eV (0.6%), a wider cell (where the site was the same) by 0.01 eV (0.6%), and more held layers by 0.13 eV (7.0%), where the percentages are of those energies' mean size.", "method": "Plane-wave PAW DFT in our DFT code. rev-vdW-DF2 made the structures and vibrations, from starts that learned potentials proposed, and r²SCAN+rVV10, optB88-vdW and RPBE are single points on those structures. optB88-vdW is close kin to rev-vdW-DF2, so their agreement shows little, and RPBE has no dispersion, so it binds large fragments too weakly. A star marks what is adsorbed. Each fragment is alone in its cell on a clean face, where a film that grows is crowded and rough. Energies are electronic, with no zero-point energy unless they say so. The slab is Ru80, with its lowest 40 atoms held, in a cell of 1.35 nm² by 25 Å, with a dipole correction. Its k-mesh is 2×2 shifted for structures and 3×3 for energies, which are extrapolated from a Gaussian smearing of 0.2 eV. Each energy had a search for lower electronic states. rev-vdW-DF2's also tested for a magnet, and the other methods have spin only where it found one. Wavenumbers are with the slab held still, so by the reduced mass the stretch of a bond to one of its atoms is too low, by up to about half where that atom is much the lighter. Reactants and products are each at their lowest found, and apart, from runs that aren't among those timed here. Atoms count as bonded within 1.22 times the sum of their covalent radii plus 0.1 Å, and hollows of different stacking aren't told apart.", "search": "The learned potential PET-MAD began 18 scans and 40 guesses with the bonds half made, and refined the lowest, which it also tried at 24 other places. Another learned potential climbed from 32 copies of the lowest tops. DFT tried 1 of the lowest paths, and a lower one may exist. Moves between sites and conformers are taken to be faster than the step. One calculator jumped between all these structures, which is the likely cause of any warning on its trajectory's energy.", "known_errors": ["Against 15 barriers of small molecules on Ru, Rh, Ir and NiAl, derived from measurements (three are those of functionals that match molecular beams, one of them RPBE), the mean absolute error was 0.41 eV (46% of the mean size) in rev-vdW-DF2, 0.50 (55%) in r²SCAN+rVV10, 0.35 (39%) in optB88-vdW and 0.16 (18%) in RPBE. On average rev-vdW-DF2 put the 7 from the gas 0.56 eV (77%) too low, the 5 splittings on the surface 0.29 eV (31%) too low and the 3 recombinations 0.28 eV (22%) too high. In rev-vdW-DF2, 29 differences between them of over 0.2 eV (0.87 on average) were 58% off, and 86% had the right sign. So rev-vdW-DF2 missed our pass mark (0.2 eV and 25%, with differences under 50% off and 85% right in sign). RPBE met it. Trends between faces are barely tested. No measured case had a halogen, a precursor or a large ligand, or was on Mo or a silicide.", "In all 26 whole reactions that were checked against tabulated enthalpies (of metal halides, carbonyls and RuO₄), all four methods put the way from the gaseous precursor to the film too far uphill, by a mean 1.6 to 1.9 eV a molecule (47% to 57% of the mean size). Their spread doesn't show this error, and how it's shared among the steps is unknown.", "A random 162 steps were searched again on PET-MAD alone, about three times as hard and from another seed. In rev-vdW-DF2 its top was over 0.1 eV lower (about 14% of a typical barrier) in 24, and that much higher in 11. Only 10 of the lower ones were converged saddles that lead to the products, and those were at most 0.5 eV lower.", "As a test of the program alone, VASP made r²SCAN+rVV10 single points on the same structures for 1099 steps of smaller fragments without spin. Its barriers differed from our DFT code's by a mean 0.004 eV (0.6% of their mean size), and by at most 0.03."], "outcome": "The top is a saddle that was converged on DFT's forces, with a negative curvature along its mode. DFT relaxations from its two sides gave the structures before and after it. Those could stop at 0.05 eV/Å, so either may be a shelf and no true minimum.", "top_above_the_reactants_eV": {"rev-vdW-DF2": 1.18, "r²SCAN+rVV10": 1.25, "optB88-vdW": 1.17, "RPBE": 1.3, "range": "0.13 eV, 11% of their mean size (0.08 eV without RPBE)"}, "reaction_energy_eV": {"rev-vdW-DF2": 0.12, "r²SCAN+rVV10": 0.15, "optB88-vdW": 0.12, "RPBE": 0.0, "range": "0.15 eV, of values near zero (0.03 eV without RPBE)", "signs": "too near zero to tell"}, "rates": {"about": "By transition-state theory, at kT/h over the highest in free energy of the top and the two sides, with no tunnelling, diffusion or count of equivalent paths. Where two fragments meet, a constant is per site, and is to be multiplied by both coverages. The adsorbate's atoms vibrate harmonically on a rigid slab, with imaginary modes and those under 50 cm⁻¹ raised to that, which understates the entropy of what is loosely bound.", "°C": [200, 300, 400], "forward": {"rev-vdW-DF2_zero_point_change_to_the_top_eV": -0.12, "rev-vdW-DF2_prefactor_over_the_top_at_300_°C_per_s": "3.5e+12", "log10_rate_constant_per_s": {"rev-vdW-DF2": [1.3, 3.3, 4.7], "r²SCAN+rVV10": [0.5, 2.6, 4.1], "optB88-vdW": [1.3, 3.3, 4.7], "RPBE": [-0.1, 2.2, 3.7], "range": [1.4, 1.1, 1.0], "range_without_RPBE": [0.8, 0.7, 0.6]}}, "backward": {"rev-vdW-DF2_zero_point_change_to_the_top_eV": -0.12, "rev-vdW-DF2_prefactor_over_the_top_at_300_°C_per_s": "1.7e+12", "log10_rate_constant_per_s": {"rev-vdW-DF2": [2.3, 4.0, 5.3], "r²SCAN+rVV10": [1.8, 3.7, 4.9], "optB88-vdW": [2.3, 4.0, 5.3], "RPBE": [-0.3, 1.9, 3.4], "range": [2.6, 2.1, 1.9], "range_without_RPBE": [0.5, 0.3, 0.4]}}}, "in_rev-vdW-DF2": {"apart": {"Ru(C2H5)*": "Ru to 5 Ru; C to 2 Ru", "O*": "O to 2 Ru", "Ru(CH3CH)*": "Ru to 5 Ru; C to 2 Ru; H to 1 Ru", "OH*": "O to 2 Ru"}, "along_the_path": {"before": {"eV_against_the_top_on_the_structures_mesh": -1.07, "parting_C2–H4_Å": 1.09, "forming_H4–O9_Å": 3.22, "bonded": "Ru to 5 Ru; O to 2 Ru"}, "top": {"eV_against_the_top_on_the_structures_mesh": 0.0, "parting_C2–H4_Å": 1.4, "forming_H4–O9_Å": 1.25, "bonded": "Ru to 5 Ru; C to 1 Ru; O to 2 Ru"}, "after": {"eV_against_the_top_on_the_structures_mesh": -0.57, "parting_C2–H4_Å": 2.59, "forming_H4–O9_Å": 0.98, "bonded": "Ru to 5 Ru; C to 1 Ru; O to 2 Ru"}}, "at_the_top": {"bonds_to_the_slab_Å": {"Ru1–Ru(s)": [2.48, 2.48, 2.56, 2.62, 2.63], "C2–Ru(s)": [2.23], "O9–Ru(s)": [2.0, 2.01]}, "own_bonds_Å": {"Ru1–C2": 2.06, "C2–H3": 1.1, "C2–H4": 1.4, "Ru1–C5": 2.5, "C2–C5": 1.52, "C5–H6": 1.1, "C5–H7": 1.15, "C5–H8": 1.1, "H4–O9": 1.25}, "bader_charge_e": -0.78, "bader_charges_e": {"Ru1": 0.17, "C2": -0.48, "H3": 0.04, "H4": 0.4, "C5": -0.03, "H6": 0.04, "H7": -0.02, "H8": 0.03, "O9": -0.92}, "work_function_eV": {"clean": 4.87, "with_it": 4.71}, "d_band_centre_of_the_bonded_atoms_when_clean_eV": -1.42, "largest_move_of_a_slab_atom_Å": 0.16, "wavenumbers_cm-1": "1484i 92 134 145 170 182 208 249 299 319 428 506 567 663 911 917 994 1125 1154 1211 1342 1367 1432 2483 2920 2922 3001", "structure_Å": "Ru1 0.00 0.00 0.55; C2 -1.78 -0.29 1.56; H3 -1.66 -1.25 2.08; H4 -3.17 -0.35 1.53; C5 -1.41 0.93 2.39; H6 -1.34 0.71 3.46; H7 -0.39 1.38 2.11; H8 -2.10 1.78 2.21; O9 -4.42 -0.46 1.46; Ru(s) -0.27 1.42 -1.47; Ru(s) 0.04 -1.43 -1.48; Ru(s) -2.34 -0.24 -0.61; Ru(s) 1.98 1.59 -0.13; Ru(s) 2.22 -1.08 -0.13; Ru(s) -4.63 0.94 0.06; Ru(s) -4.33 -1.88 0.05"}}, "run_times": ["a search for a fragment's poses with the learned potential PET-MAD (88 atoms): 661 s on 16 vCPUs (Intel Xeon).", "a search for a step's saddles with the learned potential PET-MAD (89 atoms): 2,366 s on 16 vCPUs (AMD EPYC).", "rev-vdW-DF2 search for a saddle and its ends in our DFT code, with the learned potential PET-MAD choosing the steps (89 atoms): 986 s on 16 vCPUs (AMD EPYC).", "rev-vdW-DF2 relaxation of a slab in our DFT code (80 atoms): 45 s on 16 vCPUs (AMD EPYC).", "rev-vdW-DF2 single point on a slab in our DFT code, with a search for lower electronic states, 3 runs (80 to 89 atoms): 31 to 500 s each on 16 vCPUs (AMD EPYC).", "r²SCAN+rVV10 single point on a slab in our DFT code, with a search for lower electronic states, 2 runs (80 to 89 atoms): 170 to 245 s each on 16 vCPUs (AMD EPYC).", "optB88-vdW single point on a slab in our DFT code, with a search for lower electronic states, 2 runs (80 to 89 atoms): 45 to 116 s each on 16 vCPUs (AMD EPYC, Intel Xeon).", "RPBE single point on a slab in our DFT code, with a search for lower electronic states, 2 runs (80 to 89 atoms): 39 to 57 s each on 16 vCPUs (AMD EPYC).", "searches for saddles and their ends with a learned potential, and not DFT (89 atoms): 26 s on one shared H100.", "rev-vdW-DF2 force constants of an adsorbate by finite differences in our DFT code, 2 runs (89 atoms): 676 to 702 s each on 16 vCPUs (AMD EPYC)."]}